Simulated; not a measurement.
{"formula": "TaSeS", "space_group": "P-3m1", "property": "orbital make-up of the electronic states", "method": {"name": "r²SCAN+rVV10, with Löwdin's projections of the states", "program": "our DFT code", "known_error": "In our tests on 61 crystals, our DFT code and VASP agreed within 0.05 eV on a centre and 1 point on a share nine times in ten, but another choice of orbitals often changes a share by 10 to 60% of itself, and typically moves a centre by 0.1 eV, or by 0.3 for an early metal's d and 0.7 for a metal's p."}, "notes": ["Our DFT code projects the states on free atoms' orbitals, made orthogonal by Löwdin's method, and our own script averages over energy, so counts and shares are approximate.", "A shell's centre is the mean energy of the middle 80% of its filled states, over all its element's atoms, and its marks are the means around their 10% and 90% points. Its count includes its share of the bonds, so a formally empty shell has one too.", "Energies are from the Fermi level, and states are counted down to −17 eV. A shell may have gaps between its marks, so its centre is a mean and needn't be a level. Weight in a distant band can pull a mark far out, and the centre too.", "Densities of states are of both spins, and are converged to about 5%, except beside narrow peaks and in dips. Those at the Fermi level are averaged over about 0.1 eV, so beside a steep edge they take in its tail.", "The rest of the states lies in shells that aren't named, such as most elements' outer s, or in no orbital, as between the atoms. Most metals' empty p shells aren't projected on, so their neighbours' counts and shares take in part of that weight.", "These states are calculated without spin–orbit coupling, which would split Se 4p and Ta 5d.", "The remaining notes are on the crystal's structure and ground state.", "The magnetic orders were compared without spin–orbit coupling, which is strong on Ta, and can change which is lowest."], "caution": "The crystal's structure or ground state is in some doubt; see the notes after the results.", "values": {"filled_shells": {"Ta 5d": {"electrons_per_atom": 3.8, "centre_eV": null, "lower_mark_eV": null, "upper_mark_eV": -0.5}, "Se 4p": {"electrons_per_atom": 4.3, "centre_eV": -3.09, "lower_mark_eV": -5.4, "upper_mark_eV": -1.3}, "S 3p": {"electrons_per_atom": 4.4, "centre_eV": -3.63, "lower_mark_eV": -5.7, "upper_mark_eV": -1.5}}, "states_at_the_fermi_level_per_eV_per_atom": 0.45, "mean_states_per_eV_per_atom_in_ranges_from_the_fermi_level": {"−1.5 to 0 eV": 0.41, "−0.3 to 0 eV": 0.32, "0 to 0.3 eV": 0.56, "0 to 1.5 eV": 0.22}, "shares_at_the_fermi_level_percent": {"Ta 5d": 73, "S 3p": 13, "Se 4p": 8, "the rest": 7}, "states_at_the_fermi_level_per_eV_per_atom_of_its_element": {"Ta 5d": 0.99, "Se 4p": 0.11, "S 3p": 0.18}}, "structure": {"cell": {"a": 3.392, "c": 12.592}, "sites": [["Ta", "2c", 0, 0, 0.2357], ["Se", "2d", "1/3", "2/3", 0.3716], ["S", "2d", "1/3", "2/3", 0.1163]], "relaxed_in": "r²SCAN+rVV10", "starting_structure": "a calculated one from the Alexandria database"}, "ground_state": {"method": "r²SCAN+rVV10", "program": "our DFT code", "energy_above_hull_meV_per_atom": 6, "magnetic_order": "ferromagnetic", "kind_of_order_is_decided_in_this_method": false}, "notes_on_the_results": {"notes": ["Part of Ta 5d lies far down, among the s bands, which pull its lower mark down to −9.4 eV, and can pull its centre too, which comes out at −3.29 eV, so neither is given as a value.", "Within 1.5 eV of the Fermi level the density of states, per eV and atom and averaged over about 0.1 eV, is highest (0.96) at the lower end of that range. Within 1.5 eV of the Fermi level it is lowest (0.018) at the upper end of that range.", "The remaining notes are on the crystal's structure and ground state.", "The crystal's relaxation began in space group C2/m with 6 atoms in the primitive cell, and ended within 0.03 Å of the higher symmetry of space group P-3m1.", "The magnetic order is undecided, since the lowest states are too close to rank with confidence. DFT often gives a metal weak moments that the real one lacks, so this one's may not be real.", "Spin–orbit coupling takes the ground state's density of states at the Fermi level from 0.45 to 0.59 per eV per atom."]}, "run_times": {"this_property": ["Our DFT code, r²SCAN+rVV10 single point with density of states (6 atoms, 432 k-points, 2,904-point k-mesh for the density of states, spin-polarised): 58 s on 16 vCPUs (AMD EPYC)."]}}